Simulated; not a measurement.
{"formula": "Pt3AgB", "space_group": "Imm2", "property": "plasma frequency and Fermi velocity", "method": {"name": "r²SCAN", "program": "The DFT code and BoltzTraP2 26.3.1", "known_error": "In our tests on 28 metals, its plasma frequencies missed the measured ones by 13% in the median and were mostly too high, most of all in the magnets Fe and FeSn, at 1.7 and 2.6 times the measured."}, "notes": ["BoltzTraP2 interpolated the bands from 485 irreducible k-points. The sums over the Fermi surface are at 300 K, without spin–orbit coupling. The plasma frequency is Drude's, unscreened. All electrons are taken to have one mean free path λ, which isn't calculated. Correlations that make electrons heavier are left out."], "caution": "The crystal's structure or ground state is in some doubt; see the notes after the results.", "values": {"plasma_frequency_eV": 5.76, "rms_fermi_velocity_1e5_m_per_s": 7.85, "resistivity_times_mean_free_path_1e-16_ohm_m2": 12.1, "lowest_plasma_frequency_eV": 4.54, "highest_plasma_frequency_eV": 7.46, "resistivity_times_mean_free_path_along_best_axis_1e-16_ohm_m2": 6.84, "resistivity_times_mean_free_path_along_worst_axis_1e-16_ohm_m2": 20.3}, "structure": {"cell": {"a": 2.775, "b": 5.541, "c": 9.299}, "sites": [["Pt", "2a", 0, 0, 0], ["Pt", "4d", 0, 0.2555, 0.2709], ["Ag", "2a", 0, 0, 0.5342], ["B", "2b", 0, 0.5, 0.6797]], "relaxed_in": "r²SCAN", "starting_structure": "a calculated one from the Alexandria database"}, "ground_state": {"method": "r²SCAN", "program": "dft", "energy_above_hull_meV_per_atom": 10, "magnetic_order": "none"}, "notes_on_the_results": {"notes": ["The plasma frequency is 7.46 eV along a, 4.84 along c and 4.54 along b, with a root mean square of 5.76. On their own k-mesh, these sums have 0.30 states per eV and atom at the Fermi level.", "The resistivity times λ is 6.84 × 10⁻¹⁶ Ω m² along a, 18.7 along c and 20.3 along b, with a harmonic mean of 12.1.", "The remaining notes are on the crystal's structure and ground state.", "The crystal lies 10 meV per atom above another structure of this formula, one from OQMD in space group C2/m."]}, "run_times": {"this_property": ["r²SCAN single point with band energies, 3 runs (5 atoms, 768 k-points): from 23 s (bands at 320 k-points) to 32 s (bands at 485 k-points) on 4 vCPUs (Intel Xeon), summing to 82 s.", "BoltzTraP2, band interpolation and Boltzmann transport, 2 runs (5 atoms, 5 bands): 8 s (188 irreducible k-points) and 10 s (485 irreducible k-points) on 4 vCPUs (AMD EPYC).", "Together these used 6.7 vCPU-minutes."]}}